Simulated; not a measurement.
{"formula": "GdHICl", "space_group": "P6_3mc", "property": "altermagnetism and spin splitting", "method": {"name": "r²SCAN+rVV10", "program": "dft", "known_error": "Its classing of a given order agreed with a second analysis for all 137 antiferromagnets in our tests, so it is as sure as the calculated order and structure."}, "notes": ["These values belong to the calculated collinear order, which may well not be the real one, and another order would have others.", "The values leave out spin–orbit coupling.", "The remaining notes are on the crystal's structure and ground state.", "The gap of a halide in r²SCAN+rVV10 is typically 25 to 35% too narrow, by our tests.", "With spin–orbit coupling a gap in r²SCAN+rVV10 is usually too narrow, so it needn't be nearer the real one than the gap without.", "r²SCAN+rVV10 can choose the wrong magnetic order, or give one to a crystal that really has none."], "caution": "The crystal's structure or ground state is in some doubt; see the notes after the results.", "structure": {"cell": {"a": 3.911, "c": 14.169}, "sites": [["Gd", "2a", 0, 0, 0], ["H", "2b", "1/3", "2/3", 0.0035], ["I", "2b", "1/3", "2/3", 0.6531], ["Cl", "2b", "1/3", "2/3", 0.3804]], "relaxed_in": "r²SCAN+rVV10", "starting_structure": "a calculated one from the Open Quantum Materials Database"}, "values": {"is_altermagnet": false, "largest_spin_moment_within_a_sphere_μB": 6.87, "best_other_order_less_best_altermagnet_meV_per_magnetic_atom": -3.0}, "ground_state": {"method": "r²SCAN+rVV10", "program": "dft", "energy_above_hull_meV_per_atom": 12, "magnetic_order": "antiferromagnetic"}, "notes_on_the_results": {"notes": ["In the calculated order, spins are opposed in 2/3 of the Gd–Gd pairs at 3.91 Å. The real crystal's pattern can be another.", "It isn't an altermagnet, since a translation takes one spin's atoms to the other's, which makes the two spins' bands the same at every k-point. Of the orders that were searched, the best altermagnet lies 3 meV per Gd higher. That compares the best order of each sort on the structure and k-points of the search's rougher runs, and so leaves out what each gains by relaxing.", "The remaining notes are on the crystal's structure and ground state.", "The ground state's band edges weren't searched for again with spin–orbit coupling, so its gap with that may be too wide."]}}